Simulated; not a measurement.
{"formula": "BaEr2ZnO5", "space_group": "Pnma", "property": "refractive index and optical absorption", "method": {"name": "r²SCAN by independent particles, moved to HSE06's gap, without excitons, local fields, phonons or spin–orbit coupling", "program": "our DFT code", "known_error": "We have no test with 4f electrons held in the core, and in our tests on 54 other crystals with direct gaps over 1.2 eV, it missed the refractive index measured below the gap by 3% on average."}, "notes": ["The 4f electrons of Er are held in the core, so every transition from or to them is missing, and the real crystal can absorb light below these onsets.", "The remaining notes are on the crystal's structure and ground state.", "Er is calculated as trivalent, with its 4f electrons held in the core, so their moment and levels are left out. Its PAW file is pslibrary's, regenerated with an added f projector that was set by agreement with VASP.", "The gap in r²SCAN is usually too narrow, but the 4f levels that are left out, above all Pr's and Tb's, can really lie inside a wide gap, and make the real one narrower still."], "structure": {"cell": {"a": 12.22, "b": 5.662, "c": 7}, "sites": [["Ba", "4c", 0.1007, 0.25, 0.0776], ["Er", "4c", 0.2079, 0.25, 0.6207], ["Er", "4c", 0.4255, 0.25, 0.9008], ["Zn", "4c", 0.3492, 0.25, 0.309], ["O", "4c", 0.3984, 0.25, 0.5771], ["O", "8d", 0.0658, 0.5014, 0.6645], ["O", "8d", 0.2247, 0.0002, 0.3605]], "relaxed_in": "r²SCAN", "starting_structure": "a measured one from the Crystallography Open Database"}, "values": {"refractive_index_at_long_wavelengths": 1.98, "electronic_permittivity": 3.92, "refractive_index_at_589_nm": 2.01, "refractive_index_at_589_nm_by_polarisation": {"along a": 2.02, "along b": 2.01, "along c": 2.01}, "birefringence_at_long_wavelengths": 0.015, "birefringence_at_589_nm": 0.016, "abbe_number": 44, "onset_of_direct_absorption_at_1_per_μm_eV": 5.38, "onset_above_band_gap_eV": 0.68, "onset_of_direct_absorption_at_10_per_μm_eV": 6.03, "direct_absorption_at_589_nm_per_μm": 0, "efficiency_of_an_ideal_solar_cell_0.5_μm_thick_by_direct_absorption_percent": 0.0}, "ground_state": {"method": "r²SCAN", "program": "our DFT code", "energy_above_hull_meV_per_atom": 1, "magnetic_order_without_4f_moments": "none"}, "notes_on_the_results": {"notes": ["Every transition is moved up by 1.04 eV, which makes the least direct gap 4.70 eV, as in HSE06. That is also its band gap.", "The transition across r²SCAN's least direct gap, at Γ, is forbidden or nearly so: its Kane energy 2|p|²/m is under 0.01 eV. The first transition at that point whose mean Kane energy is 1 eV or more lies 0.71 eV higher.", "Direct absorption that is under 1 per μm, but can still matter in a thick piece, begins at the least direct gap of 4.70 eV.", "Some polarisation reaches 1 per μm at 5.13 eV, and at 5.63 eV all of them do, a spread of 0.50 eV. By axis, it is first reached at 5.40 eV along a, 5.13 eV along b and 5.63 eV along c.", "Up to 12 eV, the mean ε₂, smoothed by 0.1 eV, has peaks of 5.3 at 9.1 eV and 5.2 at 11.3 eV.", "The onsets share the error of HSE06's gap. In our tests on crystals other than halides to which it gave 4 to 6 eV, HSE06 missed 14 measured band gaps by 0.4 eV on average, nearly always too narrow, and 28 edges of absorption by as much, either way."]}, "run_times": {"this_property": ["Our DFT code, HSE06 single point with band energies (36 atoms, 18 k-points, bands at 5 k-points): 7.1 min on 16 vCPUs (AMD EPYC).", "Our DFT code, r²SCAN single point with independent-particle optics (36 atoms, 36 k-points, 18-point k-mesh for the optics, 313 bands, k·p interpolation between the k-points): 4.5 min on 4 vCPUs (AMD EPYC).", "Our DFT code, r²SCAN single point with independent-particle optics (36 atoms, 36 k-points, 1 k-point for the optics, 121 empty bands): 76 s on 4 vCPUs (AMD EPYC).", "Together these used 2.3 vCPU-hours."]}}